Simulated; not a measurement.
{"what": "The passage of one Li atom through monolayer 1T-SnS₂ with one S vacancy in the upper face.", "series": ["Metals through monolayer 1T-SnS₂ with one S vacancy in the upper face (the metal changes)", "Li through openings in monolayer 1T-SnS₂ (the opening changes)", "Li through sheets with one chalcogen vacancy in the upper face (the sheet changes)"], "method": "Plane-wave PAW DFT in our DFT code, with a smooth cutoff about 330 eV, Gaussian smearing of 0.01 eV, a dipole correction and a search for lower electronic states at each minimum and top. Structures, and every value that names no other method, are from r²SCAN+rVV10 on Γ alone, at its own lattice constant. The values of HSE06+rVV10, rev-vdW-DF2, RPBE are single points at those structures, and not their own minima or saddles. HSE06's rVV10 has our DFT code's own fitted damping. RPBE has no dispersion. Each value under energies includes the change that r²SCAN+rVV10 gave on a Γ-centred 3×3 k-mesh. The periodic cell is neutral, with one guest, and the sheet free-standing, with no substrate, metal film or field. Energies are static, with no zero-point or thermal terms, and with collinear spin and no spin–orbit coupling.", "search": "The learned potential PET-MAD-S 1.6 proposed the structures: it dropped the atom on up to ten spots of each face (or of one, where they're alike) and put it at 16 random places in the sheet, all within 2.7 Å of the defect's middle, and relaxed 14 ways through, of which 2 had their minima relaxed in DFT. The minima and tops given here were then relaxed in r²SCAN+rVV10, with every atom free and the cell fixed, the tops by a climbing elastic band. The atom was also dropped into the widest channel in r²SCAN+rVV10 itself. The path is the lowest over all those hops, which may be joined through copies by symmetry. Hops that looked far lower than the highest weren't climbed. No path was tried on which the atom stays behind in place of one of the sheet's, so a lower route may exist.", "lab_check": "The barriers are unchecked, as we found no measured one for a metal's passage through a known opening. Against related measurements, mostly on supported sheets or bulk crystals, r²SCAN+rVV10 missed two of our marks. Taking a top under the free atom's energy plus 0.3 eV as passable, it gave 4 of 5 reported outcomes (3 of them inferred with DFT's help), but not the only one that was blocked, Au at bilayer silica. For K on graphene it gave a binding 46% (0.46 eV) stronger, and a height just over 7% lower, than those on graphite, against marks of 25% and 7%. It met our marks on 6 bond lengths in graphene's holes (1.2% off on average; 4 are EXAFS fits of N-doped carbon powders) and on adatoms' sites and magnetism (5 of 6 right, but not Co's site).", "known_errors": "The search can miss a lower path or minimum. A second one, with other random starts and twice the effort, moved 5 of 58 random cases' barriers by over 0.1 eV: one down by 0.4 eV (53%), and four up by 8 to 14%. Another learned potential led DFT to a barrier over 0.1 eV lower in 2 of 27 (by 4 to 5%), and to such a deeper minimum in 1 of 28 (by 7% of its binding). Cells about twice as large moved 10 barriers by 0.05 eV on average (1.5% of their mean, but 45% of the smallest), and their binding energies by up to 7%, though the cases that depend most on the k-mesh weren't among them. In 4 cases VASP, on the same structures, differed by up to 0.02 eV in the barrier (at most 8%) and up to 0.13 eV in the binding energy (29% of that one).", "definitions": "A minimum counts if the guest has pulled none of the sheet's atoms from its place and lies within 3.5 Å of the defect's axis, or else only where no other was found. A landing is the lowest such one that an atom dropped from that side relaxed into, which can lie within the sheet, or at which the proposed paths stopped at over 2.0 Å from the middle on that side, if the way from there has the same top. A barrier is the path's top over that landing, so it leaves out the energy to get away again afterwards. The binding energy is the free atom's and the empty sheet's, less that of the deepest minimum that counts, which needn't lie on the path. A height is over the sheet's middle plane, as that lies about the atom. The solid metal is bcc Li. An atom is out of its place if it has lost over half of its bonds or, except at a landing, if the guest has taken its site. Such exchanges weren't searched for, and can lie much deeper.", "empty_sheet": {"cell": "Sn16S31", "unstrained_lattice_constant_A": 3.655, "faces_are_alike": false, "widest_straight_channel_radius_to_the_nuclei_A": 1.97, "cell_moment_muB": {"r²SCAN+rVV10": 0.0, "HSE06+rVV10": 0.0, "rev-vdW-DF2": 0.0, "RPBE": 0.0}, "highest_filled_and_lowest_empty_level_from_the_upper_vacuum_eV": {"r²SCAN+rVV10": [-6.21, -5.1], "HSE06+rVV10": [-6.47, -4.92]}, "about": "This is the lowest form that was found from starts near the plain cut. One whose atoms have hopped to other sites could be lower.", "largest_move_as_the_opening_relaxed_A": 0.54}, "free_atom_moment_muB": {"r²SCAN+rVV10": 1.0, "HSE06+rVV10": 1.0, "rev-vdW-DF2": 1.0, "RPBE": 1.0}, "energies": {"barrier_from_above_eV": {"r²SCAN+rVV10": 1.47, "HSE06+rVV10": 1.47, "rev-vdW-DF2": 1.23, "RPBE": 1.11}, "barrier_from_below_eV": {"r²SCAN+rVV10": 2.11, "HSE06+rVV10": 2.13, "rev-vdW-DF2": 1.87, "RPBE": 1.75}, "binding_energy_eV": {"r²SCAN+rVV10": 3.25, "HSE06+rVV10": 3.18, "rev-vdW-DF2": 3.21, "RPBE": 2.93}, "top_over_the_free_atom_eV": {"r²SCAN+rVV10": -1.15, "HSE06+rVV10": -1.06, "rev-vdW-DF2": -1.34, "RPBE": -1.17}, "deepest_minimum_over_the_solid_metal_eV": {"r²SCAN+rVV10": -1.63}, "top_over_the_solid_metal_eV": {"r²SCAN+rVV10": 0.47}, "deepest_minimum_over_an_adatom_on_the_perfect_sheet_eV": {"r²SCAN+rVV10": -0.49, "HSE06+rVV10": -0.54, "rev-vdW-DF2": -0.39, "RPBE": -0.43}, "top_over_an_adatom_on_the_perfect_sheet_eV": {"r²SCAN+rVV10": 1.61, "HSE06+rVV10": 1.58, "rev-vdW-DF2": 1.48, "RPBE": 1.32}}, "agreement": {"barrier_from_above": "The 4 functionals span 0.36 eV (24% of r²SCAN+rVV10's value), and agree on the sign.", "binding_energy": "The 4 functionals span 0.32 eV (10% of r²SCAN+rVV10's value), and agree on the sign.", "top_over_the_free_atom": "The 4 functionals span 0.28 eV (24% of r²SCAN+rVV10's value), and agree on the sign."}, "rates": {"about": "log₁₀ of the passages a second of an atom at the upper landing, by Arrhenius's law with an assumed, and not calculated, attempt frequency of 10¹³ per second. It leaves out getting away on the far side, and the atom's leaving by easier ways.", "at_100_C": {"r²SCAN+rVV10": -6.9, "HSE06+rVV10": -6.9, "rev-vdW-DF2": -3.6, "RPBE": -2.0, "spread_in_decades": 4.9}, "at_400_C": {"r²SCAN+rVV10": 2.0, "HSE06+rVV10": 2.0, "rev-vdW-DF2": 3.8, "RPBE": 4.7, "spread_in_decades": 2.7}}, "landing_from_above": {"height_A": 2.65, "nearest_neighbours_A": {"S": [2.34, 2.41]}, "guest_hirshfeld_moment_muB": 0.0, "guest_bader_charge_e": 0.91, "largest_move_of_a_sheet_atom_A": 0.33, "cell_moment_muB": {"r²SCAN+rVV10": 1.0, "HSE06+rVV10": 1.0, "rev-vdW-DF2": 1.0, "RPBE": 1.0}, "highest_filled_and_lowest_empty_level_from_the_upper_vacuum_eV": {"r²SCAN+rVV10": [-5.13, -4.8], "HSE06+rVV10": [-5.28, -4.65]}}, "landing_from_below": {"height_A": -2.91, "nearest_neighbours_A": {"S": [2.37, 2.4, 2.42]}, "guest_hirshfeld_moment_muB": 0.01, "guest_bader_charge_e": 0.91, "largest_move_of_a_sheet_atom_A": 0.3, "cell_moment_muB": {"r²SCAN+rVV10": 1.0, "HSE06+rVV10": 1.0, "rev-vdW-DF2": 1.0, "RPBE": 1.0}, "highest_filled_and_lowest_empty_level_from_the_upper_vacuum_eV": {"r²SCAN+rVV10": [-5.59, -5.23], "HSE06+rVV10": [-5.74, -5.06]}}, "top_of_the_path": {"height_A": 0.93, "nearest_neighbours_A": {"S": [2.33, 2.38, 2.39], "Sn": [2.61, 2.73, 2.83]}, "guest_hirshfeld_moment_muB": 0.01, "guest_bader_charge_e": 0.87, "sheet_bonds_opened": ["S–Sn from 2.64 to 4.19 Å"], "largest_move_of_a_sheet_atom_A": 1.67, "cell_moment_muB": {"r²SCAN+rVV10": 1.0, "HSE06+rVV10": 1.0, "rev-vdW-DF2": 1.0, "RPBE": 1.0}, "highest_filled_and_lowest_empty_level_from_the_upper_vacuum_eV": {"r²SCAN+rVV10": [-5.51, -5.12], "HSE06+rVV10": [-5.68, -4.94]}, "energy_of_bending_the_sheet_alone_eV": 1.85}, "path": {"about": "From above to below, in r²SCAN+rVV10, without the finer mesh. Energies count from the landing from above, and the images' include the smearing's entropy.", "steps": [{"minimum_eV": 0.0, "height_A": 2.65, "nearest_neighbours_A": {"S": [2.34, 2.41]}}, {"hop": "climbed", "top_eV": 1.44, "images_height_A": [2.65, 2.59, 2.26, 1.57, 0.93, -0.27, -2.05, -2.65, -2.91], "images_eV": [0.0, 0.19, 0.45, 1.07, 1.44, 0.65, -0.42, -0.48, -0.6], "images_cell_moment_muB": [1.0, 1.0, 1.0, 1.0, 1.0, 1.0, 1.0, 1.0, 1.0]}, {"minimum_eV": -0.6, "height_A": -2.91, "nearest_neighbours_A": {"S": [2.37, 2.4, 2.42]}}], "crosses_this_far_from_the_axis_A": 2.0, "higher_paths_tops_eV": [1.53]}, "structures": {"about": "Cartesian positions in Å, from r²SCAN+rVV10, of the guest and of 24 of the sheet's atoms about its way.", "cell": [[14.62, 0.0, 0.0], [-7.31, 12.662, 0.0], [0.0, 0.0, 17.0]], "empty": ["Sn -1.66 0.96 0.51", "S -1.89 -1.12 -1.50", "Sn -3.61 4.19 0.14", "S -1.78 3.39 1.67", "S -3.45 1.99 -1.14", "Sn -0.08 -2.30 -0.35", "S 1.70 -3.05 1.30", "S 0.00 -4.39 -1.63", "Sn 1.95 1.22 -0.35", "S 3.49 0.05 1.30", "S 1.73 -1.00 -1.58", "Sn -0.02 4.22 0.03", "S 1.86 3.09 1.40", "S 0.03 2.20 -1.50", "S 0.00 6.36 1.47", "S -1.86 5.27 -1.41", "Sn 3.62 -2.09 -0.10", "Sn 3.67 4.26 -0.01", "S 3.81 2.20 -1.63", "S 1.82 5.29 -1.45", "Sn -5.43 1.03 0.14", "S -3.83 -0.15 1.67", "Sn -3.67 -2.10 0.03", "S -1.75 -3.16 1.40"], "landing_from_above": ["Li -0.07 2.10 2.60", "Sn -1.69 0.86 0.27", "S -1.97 -1.11 -1.48", "Sn -3.65 4.21 0.09", "S -1.76 3.42 1.66", "S -3.50 2.03 -1.20", "Sn -0.07 -2.13 -0.07", "S 1.86 -3.14 1.44", "S -0.01 -4.23 -1.46", "Sn 1.98 1.16 -0.45", "S 3.49 0.07 1.29", "S 1.82 -1.03 -1.62", "Sn -0.03 4.22 -0.04", "S 1.79 3.01 1.36", "S 0.02 2.16 -1.56", "S 0.02 6.33 1.43", "S -1.86 5.26 -1.44", "Sn 3.62 -2.11 -0.08", "Sn 3.72 4.29 -0.09", "S 3.82 2.22 -1.65", "S 1.83 5.26 -1.47", "Sn -5.45 1.03 0.13", "S -3.80 -0.12 1.65", "Sn -3.69 -2.12 0.07", "S -1.88 -3.21 1.53"], "landing_from_below": ["Li -1.74 1.08 -2.53", "Sn -1.66 1.00 0.62", "S -1.86 -1.14 -1.59", "Sn -3.62 4.24 0.14", "S -1.80 3.40 1.68", "S -3.46 2.01 -1.14", "Sn -0.01 -2.32 -0.46", "S 1.70 -3.07 1.28", "S 0.01 -4.43 -1.68", "Sn 1.80 1.11 -0.11", "S 3.64 -0.05 1.43", "S 1.80 -1.08 -1.64", "Sn -0.01 4.26 0.03", "S 1.82 3.22 1.48", "S 0.04 2.29 -1.56", "S 0.00 6.38 1.47", "S -1.86 5.28 -1.41", "Sn 3.64 -2.09 -0.08", "Sn 3.64 4.23 0.01", "S 3.68 2.12 -1.48", "S 1.82 5.31 -1.45", "Sn -5.47 1.02 0.14", "S -3.80 -0.15 1.65", "Sn -3.67 -2.10 -0.01", "S -1.71 -3.09 1.30"], "top_of_the_path": ["Li -0.10 1.77 0.76", "Sn -1.94 0.49 2.08", "S -1.90 -0.48 -0.48", "Sn -3.63 4.07 0.02", "S -1.83 3.08 1.58", "S -3.73 2.06 -1.37", "Sn 0.00 -2.12 0.15", "S 2.01 -3.19 1.43", "S -0.04 -4.11 -1.38", "Sn 2.12 1.12 -0.86", "S 3.46 0.12 1.05", "S 1.82 -1.15 -1.77", "Sn 0.11 4.27 -0.32", "S 1.86 3.09 1.12", "S 0.02 2.06 -1.60", "S 0.01 6.23 1.31", "S -1.84 5.20 -1.55", "Sn 3.66 -2.13 -0.24", "Sn 3.72 4.30 -0.22", "S 3.94 2.28 -1.92", "S 1.92 5.40 -1.68", "Sn -5.48 1.11 0.06", "S -4.31 -0.13 2.04", "Sn -3.70 -2.09 0.36", "S -1.86 -3.25 1.71"]}, "run_times": ["relaxation with r²SCAN+rVV10 in our DFT code (3 atoms): 7 s on 8 vCPUs (AMD EPYC).", "starting structures, relaxed by the learned potential PET-MAD-S 1.6 (47 atoms): 28 s on 4 vCPUs (AMD EPYC).", "r²SCAN+rVV10 relaxations in our DFT code, with searches for lower electronic states, 24 runs (47 to 48 atoms): 24 to 446 s each on 16 vCPUs (AMD EPYC, Intel Xeon, Intel Xeon 6975P-C).", "a search for resting places and paths, by the learned potential PET-MAD-S 1.6 (48 atoms): 499 s on 8 vCPUs (Intel Xeon).", "r²SCAN+rVV10 climbing elastic band in our DFT code, with a search for lower electronic states at its top, 2 runs (48 atoms): 830 to 1,375 s each on 16 vCPUs (Intel Xeon).", "single points in our DFT code, with searches for lower electronic states, by r²SCAN+rVV10, rev-vdW-DF2, RPBE, 5 runs (1 to 48 atoms): 42 to 349 s each on 16 vCPUs (AMD EPYC).", "HSE06+rVV10 single point in our DFT code, started from r²SCAN+rVV10's, with searches for lower electronic states, 3 runs (48 atoms): 248 to 1,150 s each on 16 vCPUs (AMD EPYC, Intel Xeon).", "single points in our DFT code, with searches for lower electronic states, by r²SCAN+rVV10 (47 atoms): 18 s on 16 vCPUs (AMD EPYC).", "HSE06+rVV10 single point in our DFT code, started from r²SCAN+rVV10's, with searches for lower electronic states, 2 runs (1 to 47 atoms): 14 to 17 s each on one H200.", "r²SCAN+rVV10 relaxation of the solid metal in our DFT code (1 atoms): 13 s on 8 vCPUs (AMD EPYC)."]}